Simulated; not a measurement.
{"formula": "Zr4FeCu3", "space_group": "P4/mmm", "property": "magnetic ground state among collinear orders", "method": {"name": "r²SCAN", "program": "dft", "known_error": "On metals of V to Ni other than oxides and halides in our tests, it told rightly whether a magnet has a net moment or is an antiferromagnet in 82 of 96, made strong magnets' net moments 14% too large on average, and gave moments to 13 of 22 that have no magnetic order. Its competing phases and elements may have used any of our builds. Put on one zero, their energies agreed within 0.13 meV per atom in nine of ten, but about one magnetic run in fifty ended in another state."}, "notes": ["The moments are spins alone, and a site's is that within a sphere whose radius is about 0.4 of its atom's shortest bond.", "A label such as Zr1 counts that element's sites, in the structure's order.", "The polarisation is averaged over about 0.1 eV.", "Moments that are too large can reverse the polarisation's sign, as they do in iron.", "r²SCAN puts the magnetic metals Cr, Fe and Co too low in energy beside many of their compounds, so one that has been made can seem unstable, most of all where that element is among its competing phases.", "In our tests r²SCAN made most magnetic metals' net moments too large, a few by over half. A weak moment can be several times too large, and even a large one may not be real."], "caution": "Some of these results are doubtful; see the notes after them.", "values": {"magnetic_order": "ferrimagnetic", "kind_of_order_is_decided_in_this_method": true, "net_moment_μB_per_formula_unit": 1.2, "magnetisation_T": 0.1, "site_moments_μB": {"Zr1": 0.37, "Zr2": 0.42, "Fe": -1.86, "Cu1": 0.1, "Cu2": 0.09}, "spin_polarisation_at_fermi_level_percent": 3, "list_of_orders": [{"order": "parallel spins on Fe", "energy_meV_per_magnetic_atom": -24}, {"order": "spins opposed in none of the Fe–Fe pairs at 3.25 Å, none at 4.60 Å and half at 12.96 Å", "energy_meV_per_magnetic_atom": -1.5}, {"order": "parallel spins", "energy_meV_per_magnetic_atom": 0}, {"order": "spins opposed in none of the Fe–Fe pairs at 3.25 Å, none at 4.60 Å and all at 12.96 Å", "energy_meV_per_magnetic_atom": 33}, {"order": "spins opposed in all of the Fe–Fe pairs at 3.25 Å, none at 4.60 Å and all at 12.96 Å (1.4 μB on Fe)", "energy_meV_per_magnetic_atom": 228}]}, "structure": {"cell": {"a": 3.251, "c": 12.996}, "sites": [["Zr", "2g", 0, 0, 0.1196], ["Zr", "2g", 0, 0, 0.3736], ["Fe", "1c", 0.5, 0.5, 0], ["Cu", "1d", 0.5, 0.5, 0.5], ["Cu", "2h", 0.5, 0.5, 0.2458]], "relaxed_in": "r²SCAN", "starting_structure": "a calculated one from the Alexandria database"}, "ground_state": {"method": "r²SCAN", "program": "dft", "energy_above_hull_meV_per_atom": 57}, "notes_on_the_results": {"notes": ["By their coarse meshes of k-points, the list's energies can be several meV off.", "The largest moments, on Fe, are outweighed by an opposed spin that is spread over the other atoms and between them.", "This is the lowest state found from 14 collinear starts. The list's distances and energies, per Fe, are from rougher runs with fewer k-points, on the structure relaxed from parallel spins. With the two compared states relaxed and with the full k-points, the best other state of short period whose large spins aren't parallel (spins opposed in none of the pairs at 3.25 Å, none at 4.60 Å and all at 12.96 Å) lies 51 meV per Fe higher. An order that turns over less often, as with two layers up and two down, or unevenly, as with one spin in four, lies closer to parallel spins, at +24 meV per Fe with the full k-points, but isn't counted as the best other state. The list leaves out further states, from +131 up."]}}